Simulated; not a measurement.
{"formula": "ScRu2RhC", "space_group": "P4/mmm", "property": "Bader charges", "method": {"name": "r²SCAN, with Bader's analysis of the density", "program": "our DFT code", "known_error": "In our tests on over 100 crystals, our DFT code's and VASP's mean charges of an element differed by 0.01 e in the median, and by about 0.3 e at most, in perchlorates, where our DFT code's match a calculation with all the electrons."}, "notes": ["A Bader charge is not an oxidation state: in a salt it's usually smaller, and in an alloy it also counts how the atoms share the space.", "Our own script averages the atoms' charges, and gives any maximum of the density on a bond between two like atoms of a non-metal or metalloid to those atoms.", "Electrons between the atoms, as in an electride, count as an atom's unless the density has a maximum there."], "structure": {"cell": {"a": 4.067, "c": 4.034}, "sites": [["Sc", "1a", 0, 0, 0], ["Ru", "2e", 0, 0.5, 0.5], ["Rh", "1c", 0.5, 0.5, 0], ["C", "1d", 0.5, 0.5, 0.5]], "relaxed_in": "r²SCAN", "starting_structure": "a calculated one from the Alexandria database"}, "values": {"mean_charges_e": {"Sc": 1.64, "Ru": -0.17, "Rh": -0.33, "C": -0.96}, "mean_basin_volumes_Å3": {"Sc": 9.9, "Ru": 16.5, "Rh": 16.4, "C": 7.4}}, "ground_state": {"method": "r²SCAN", "program": "our DFT code", "energy_above_hull_meV_per_atom": 35, "magnetic_order": "none"}, "run_times": {"this_property": ["Our DFT code, r²SCAN single point with Bader charges (5 atoms, 1,296 k-points): 19 s on 4 vCPUs (AMD EPYC)."]}}